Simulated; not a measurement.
{"formula": "Na4ScPu3Se8", "space_group": "R-3m", "property": "magnetic ground state among collinear orders", "method": {"name": "r²SCAN+rVV10", "program": "dft", "known_error": "On compounds of Ce, Yb and the actinides in our tests, it told rightly whether a magnet has a net moment or is an antiferromagnet in 29 of 41, and gave moments to 30 of 43 that have no magnetic order."}, "notes": ["The moments are spins alone, and a site's is that within a sphere whose radius is about 0.4 of its atom's shortest bond.", "A label such as Se1 counts that element's sites, in the structure's order.", "The values with spin–orbit coupling rest on a further run, with no atom moved and the spins started along c. All the others leave it out. A small change in an actinide's spin doesn't show that the coupling matters little.", "A partly filled 5f shell has several states in r²SCAN, and a calculation can end in one that is up to 0.1 eV per atom above the lowest, with another gap and another ranking of the magnetic orders.", "The moments on plutonium are the spins alone, without the orbital moment, which opposes the spin and is usually as large or larger. The real moments on plutonium, and their order, may be quite different, or they may vanish. With five 5f electrons plutonium's real moment is about 1 μB at most, and with six it is zero, so a larger spin here doesn't mean a larger real moment.", "r²SCAN puts the filled 5f levels of plutonium too high and the empty ones too low, so the real gap may be much wider than r²SCAN's.", "With spin–orbit coupling a gap in r²SCAN+rVV10 is usually too narrow, so it needn't be nearer the real one than the gap without."], "caution": "Some of these results are doubtful; see the notes after them.", "structure": {"cell": {"a": 8.296, "c": 20.492}, "sites": [["Na", "3a", 0, 0, 0], ["Na", "9e", 0.5, 0, 0], ["Sc", "3b", 0, 0, 0.5], ["Pu", "9d", 0.5, 0, 0.5], ["Se", "6c", 0, 0, 0.2467], ["Se", "18h", 0.1589, 0.8411, 0.5766]], "relaxed_in": "r²SCAN+rVV10", "starting_structure": "a calculated one from the Alexandria database"}, "values": {"magnetic_order": "ferromagnetic", "kind_of_order_is_decided_in_this_method": false, "net_moment_μB_per_formula_unit": 15.0, "magnetisation_T": 0.43, "site_moments_μB": {"Sc": 0.04, "Pu": 4.81, "Se1": -0.08, "Se2": -0.05}, "with_spin_orbit": {"sizes_of_spin_moments_μB": {"Pu": 4.63}, "net_spin_moment_μB_per_formula_unit": 14.56}, "without_it_on_the_same_k_points": {"sizes_of_spin_moments_μB": {"Pu": 4.81}, "net_spin_moment_μB_per_formula_unit": 15.0}}, "ground_state": {"method": "r²SCAN+rVV10", "program": "dft", "energy_above_hull_meV_per_atom": 7}, "notes_on_the_results": {"notes": ["By their coarse meshes of k-points, the list's energies can be several meV off.", "The magnetic order is undecided, since the lowest states are too close to rank with confidence. One of them has opposed spins and no net moment, and the values are for another.", "This is the lowest state found from seven collinear starts. The list's distances and energies, per Pu, are from rougher runs with fewer k-points, on the structure relaxed from parallel spins. With the full k-points, and relaxed only where that promised a gain, the best other state lies 0.3 meV per Pu higher. The list leaves out further states, from +25 up."]}}